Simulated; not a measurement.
{"formula": "CsSiH5", "space_group": "Imma", "property": "band gap", "method": {"name": "HSE06, without phonons or spin–orbit coupling, but for the values that name the coupling", "program": "dft", "known_error": "In our tests on 150 semiconductors to which it gave 1 to 4 eV, HSE06 missed the measured gap by 0.3 eV on average, and was up to about 1 eV too narrow in ionic ones."}, "notes": ["HSE06's band edges were sought on its k-mesh, at points where the ground state's bands lie at or near their edges, and where its own levels pointed to a narrower gap. So a place that symmetry doesn't fix is usually taken from those bands, and is only rough.", "Coordinates of k are in the reciprocal axes of the conventional cell."], "structure": {"cell": {"a": 5.283, "b": 10.068, "c": 7.841}, "sites": [["Cs", "4a", 0, 0, 0], ["Si", "4e", 0, 0.25, 0.4045], ["H", "4c", 0.25, 0.25, 0.25], ["H", "8h", 0, 0.0983, 0.3736], ["H", "8i", 0.2154, 0.25, 0.5375]], "relaxed_in": "r²SCAN", "starting_structure": "a calculated one from the Alexandria database"}, "values": {"band_gap_eV": 3.12, "gap_type": "indirect", "valence_top_at": "near k = (0.53, 0, 0)", "conduction_bottom_at": "zone-boundary point k = (0, 1, 0)", "least_direct_gap_eV": 3.35, "least_direct_gap_at": "zone-boundary point k = (0, 1, 0)", "band_gap_with_spin_orbit_eV": 3.12}, "ground_state": {"method": "r²SCAN", "program": "dft", "energy_above_hull_meV_per_atom": 45, "band_gap_eV": 2.54, "magnetic_order": "none"}, "notes_on_the_results": {"notes": ["Spin–orbit coupling doesn't change the gap in r²SCAN on this structure, and so is taken not to change HSE06's."]}, "run_times": {"this_property": ["HSE06 single point with band energies (14 atoms, 45 k-points, bands at 7 k-points): 12 s on 16 vCPUs (Intel Xeon).", "r²SCAN+SOC single point with band energies (14 atoms, 45 k-points, with a search for the band edges over many further k-points): 13 s on 16 vCPUs (Intel Xeon).", "Together these used 6.7 vCPU-minutes.", "Of these, the runs added for a study of the band edges with spin–orbit coupling (methods run: r²SCAN+SOC) used 3.5 vCPU-minutes.", "A calculation may also rest on runs that weren't added for it."]}}